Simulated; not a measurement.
{"series": "Ions by the loss of F from SiFClₙI, in the gas", "what_changes": "the number of Cl ligands, n", "about": "These values are gathered from the members' own records, and the series may have further members that aren't given here. A pair of members is compared in the methods that have both. The methods disagree on it if two put it in opposite orders, each by more than any stated margin, and it's otherwise too close to tell if one is within that margin. Signs are counted likewise. A percentage is null where the mean size is within the margin. Agreement between methods doesn't show that they're right.", "quantities": [{"quantity": "the threshold at 0 K of dissociative attachment, with the electron on what is lost, in eV", "methods_and_checks": ["A threshold is the least energy that an electron has to bring for the parts at rest, with no barrier or resonance calculated, and a negative one means that the step gives out energy. Single points in PySCF, in a triple-zeta basis with diffuse functions (quadruple zeta for CCSD(T)), on ωB97X-D3(BJ) structures, with a shared spin–orbit shift and, unless the value is vertical, zero-point energy. A member may never have been made. Each ion has the lowest form that any start reached. Other isomers weren't searched for, and may lie lower. Thresholds of attachment aren't checked against measurements."], "members": [{"member": "e⁻ + SiFI → SiI + F⁻", "ωB97M-V": 2.88, "PBE0-D3(BJ)": 2.71, "r²SCAN-D4": 2.76, "B2GP-PLYP-D3(BJ)": 2.72, "CCSD(T)": 2.77}, {"member": "e⁻ + SiFClI → SiClI + F⁻", "ωB97M-V": 1.22, "PBE0-D3(BJ)": 1.45, "r²SCAN-D4": 1.62, "B2GP-PLYP-D3(BJ)": 1.33, "CCSD(T)": 1.33}, {"member": "e⁻ + SiFCl2I → SiCl2I + F⁻", "ωB97M-V": 3.14, "PBE0-D3(BJ)": 2.95, "r²SCAN-D4": 2.98, "B2GP-PLYP-D3(BJ)": 3.01, "CCSD(T)": 3.15}], "agreement": {"margin": 0.05, "all methods": {"on_each_member's_sign": {"agree": 3, "disagree": 0}, "on_each_pair's_order": {"agree": 3, "disagree": 0}}, "PBE0-D3(BJ) against ωB97M-V": {"on_each_member's_sign": {"agree": 3, "disagree": 0}, "on_each_pair's_order": {"agree": 3, "disagree": 0}, "mean_difference": -0.0433, "mean_absolute_difference_as_percent_of_the_mean_size": 8.1, "mean_absolute_difference_in_changes_between_members_as_percent_of_their_mean_size": 21.9}, "r²SCAN-D4 against ωB97M-V": {"on_each_member's_sign": {"agree": 3, "disagree": 0}, "on_each_pair's_order": {"agree": 3, "disagree": 0}, "mean_difference": 0.04, "mean_absolute_difference_as_percent_of_the_mean_size": 9.4, "mean_absolute_difference_in_changes_between_members_as_percent_of_their_mean_size": 29.2}, "B2GP-PLYP-D3(BJ) against ωB97M-V": {"on_each_member's_sign": {"agree": 3, "disagree": 0}, "on_each_pair's_order": {"agree": 3, "disagree": 0}, "mean_difference": -0.06, "mean_absolute_difference_as_percent_of_the_mean_size": 5.5, "mean_absolute_difference_in_changes_between_members_as_percent_of_their_mean_size": 14.1}, "CCSD(T) against ωB97M-V": {"on_each_member's_sign": {"agree": 3, "disagree": 0}, "on_each_pair's_order": {"agree": 3, "disagree": 0}, "mean_difference": 0.00333, "mean_absolute_difference_as_percent_of_the_mean_size": 3.2, "mean_absolute_difference_in_changes_between_members_as_percent_of_their_mean_size": 11.5}}}, {"quantity": "the threshold at 0 K of dissociative ionisation, in eV", "methods_and_checks": ["A threshold is the least energy that an electron has to bring for the parts at rest, with no barrier or resonance calculated, and a negative one means that the step gives out energy. Single points in PySCF, in a triple-zeta basis with diffuse functions (quadruple zeta for CCSD(T)), on ωB97X-D3(BJ) structures, with a shared spin–orbit shift and, unless the value is vertical, zero-point energy. A member may never have been made. Each ion has the lowest form that any start reached. Other isomers weren't searched for, and may lie lower. The check that follows covers only the members that are marked as within it. On 16 measured thresholds of dissociative ionisation (of halomethanes, three hydrides and three carbonyls), ωB97M-V is off by a mean of 0.25 eV (2.1%), which passes the limit of 3% that was set beforehand, as do its trends."], "members": [{"member": "e⁻ + SiFI → SiI⁺ + F + 2 e⁻", "ωB97M-V": 13.3, "PBE0-D3(BJ)": 13.26, "r²SCAN-D4": 13.4, "B2GP-PLYP-D3(BJ)": 13.23, "CCSD(T)": 13.3}, {"member": "e⁻ + SiFClI → SiClI⁺ + F + 2 e⁻", "ωB97M-V": 13.67, "PBE0-D3(BJ)": 13.63, "r²SCAN-D4": 13.75, "B2GP-PLYP-D3(BJ)": 13.67, "CCSD(T)": 13.76}, {"member": "e⁻ + SiFCl2I → SiCl2I⁺ + F + 2 e⁻", "ωB97M-V": 14.01, "PBE0-D3(BJ)": 13.86, "r²SCAN-D4": 13.98, "B2GP-PLYP-D3(BJ)": 13.93, "CCSD(T)": 14.07}], "agreement": {"margin": 0.05, "all methods": {"on_each_member's_sign": {"agree": 3, "disagree": 0}, "on_each_pair's_order": {"agree": 3, "disagree": 0}}, "PBE0-D3(BJ) against ωB97M-V": {"on_each_member's_sign": {"agree": 3, "disagree": 0}, "on_each_pair's_order": {"agree": 3, "disagree": 0}, "mean_difference": -0.0767, "mean_absolute_difference_as_percent_of_the_mean_size": 0.6, "mean_absolute_difference_in_changes_between_members_as_percent_of_their_mean_size": 15.5}, "r²SCAN-D4 against ωB97M-V": {"on_each_member's_sign": {"agree": 3, "disagree": 0}, "on_each_pair's_order": {"agree": 3, "disagree": 0}, "mean_difference": 0.05, "mean_absolute_difference_as_percent_of_the_mean_size": 0.5, "mean_absolute_difference_in_changes_between_members_as_percent_of_their_mean_size": 18.3}, "B2GP-PLYP-D3(BJ) against ωB97M-V": {"on_each_member's_sign": {"agree": 3, "disagree": 0}, "on_each_pair's_order": {"agree": 3, "disagree": 0}, "mean_difference": -0.05, "mean_absolute_difference_as_percent_of_the_mean_size": 0.4, "mean_absolute_difference_in_changes_between_members_as_percent_of_their_mean_size": 11.3}, "CCSD(T) against ωB97M-V": {"on_each_member's_sign": {"agree": 3, "disagree": 0}, "on_each_pair's_order": {"agree": 3, "disagree": 0}, "mean_difference": 0.05, "mean_absolute_difference_as_percent_of_the_mean_size": 0.4, "mean_absolute_difference_in_changes_between_members_as_percent_of_their_mean_size": 12.7}}}, {"quantity": "the threshold at 0 K of dissociative attachment, with the electron on what remains, in eV", "methods_and_checks": ["A threshold is the least energy that an electron has to bring for the parts at rest, with no barrier or resonance calculated, and a negative one means that the step gives out energy. Single points in PySCF, in a triple-zeta basis with diffuse functions (quadruple zeta for CCSD(T)), on ωB97X-D3(BJ) structures, with a shared spin–orbit shift and, unless the value is vertical, zero-point energy. A member may never have been made. Each ion has the lowest form that any start reached. Other isomers weren't searched for, and may lie lower. Thresholds of attachment aren't checked against measurements."], "members": [{"member": "e⁻ + SiFI → SiI⁻ + F", "ωB97M-V": 4.8, "PBE0-D3(BJ)": 4.36, "r²SCAN-D4": 4.42, "B2GP-PLYP-D3(BJ)": 4.63, "CCSD(T)": 4.6}, {"member": "e⁻ + SiFClI → SiClI⁻ + F", "ωB97M-V": 3.12, "PBE0-D3(BJ)": 3.06, "r²SCAN-D4": 3.25, "B2GP-PLYP-D3(BJ)": 3.2, "CCSD(T)": 3.16}, {"member": "e⁻ + SiFCl2I → SiCl2I⁻ + F", "ωB97M-V": 3.31, "PBE0-D3(BJ)": 3.23, "r²SCAN-D4": 3.42, "B2GP-PLYP-D3(BJ)": 3.38, "CCSD(T)": 3.44}], "agreement": {"margin": 0.05, "all methods": {"on_each_member's_sign": {"agree": 3, "disagree": 0}, "on_each_pair's_order": {"agree": 3, "disagree": 0}}, "PBE0-D3(BJ) against ωB97M-V": {"on_each_member's_sign": {"agree": 3, "disagree": 0}, "on_each_pair's_order": {"agree": 3, "disagree": 0}, "mean_difference": -0.193, "mean_absolute_difference_as_percent_of_the_mean_size": 5.2, "mean_absolute_difference_in_changes_between_members_as_percent_of_their_mean_size": 22.6}, "r²SCAN-D4 against ωB97M-V": {"on_each_member's_sign": {"agree": 3, "disagree": 0}, "on_each_pair's_order": {"agree": 3, "disagree": 0}, "mean_difference": -0.0467, "mean_absolute_difference_as_percent_of_the_mean_size": 5.5, "mean_absolute_difference_in_changes_between_members_as_percent_of_their_mean_size": 30.4}, "B2GP-PLYP-D3(BJ) against ωB97M-V": {"on_each_member's_sign": {"agree": 3, "disagree": 0}, "on_each_pair's_order": {"agree": 3, "disagree": 0}, "mean_difference": -0.00667, "mean_absolute_difference_as_percent_of_the_mean_size": 2.8, "mean_absolute_difference_in_changes_between_members_as_percent_of_their_mean_size": 14.9}, "CCSD(T) against ωB97M-V": {"on_each_member's_sign": {"agree": 3, "disagree": 0}, "on_each_pair's_order": {"agree": 3, "disagree": 0}, "mean_difference": -0.01, "mean_absolute_difference_as_percent_of_the_mean_size": 3.3, "mean_absolute_difference_in_changes_between_members_as_percent_of_their_mean_size": 19.6}}}]}